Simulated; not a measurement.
{"formula": "CrAsTe", "space_group": "Pca2_1", "property": "magnetic ground state among collinear orders", "method": {"name": "r²SCAN", "program": "dft", "known_error": "On insulators without a U in our tests, it told rightly whether a magnet has a net moment or is an antiferromagnet in 124 of 135, missed measured ordered moments by 0.4 μB on average, and gave an order to 9 of 22 that really have none. Its competing phases and elements may have used any of our builds. Put on one zero, their energies agreed within 0.13 meV per atom in nine of ten, but about one magnetic run in fifty ended in another state."}, "notes": ["The moments are spins alone, and a site's is that within a sphere whose radius is about 0.4 of its atom's shortest bond.", "The values with spin–orbit coupling rest on a further run, with no atom moved and the spins started along c. All the others leave it out."], "caution": "Some of these results are doubtful; see the notes after them.", "structure": {"cell": {"a": 6.395, "b": 6.403, "c": 6.397}, "sites": [["Cr", "4a", 0.0135, 0.2297, 0], ["As", "4a", 0.122, 0.1236, 0.3723], ["Te", "4a", 0.1136, 0.6401, 0.1087]], "relaxed_in": "r²SCAN", "starting_structure": "a calculated one from the Alexandria database"}, "values": {"magnetic_order": "ferromagnetic", "kind_of_order_is_decided_in_this_method": true, "net_moment_μB_per_formula_unit": 3.0, "magnetisation_T": 0.53, "site_moments_μB": {"Cr": 2.99, "As": -0.16, "Te": -0.08}, "with_spin_orbit": {"sizes_of_spin_moments_μB": {"Cr": 2.99, "As": 0.16}, "net_spin_moment_μB_per_formula_unit": 3.0}, "without_it_on_the_same_k_points": {"sizes_of_spin_moments_μB": {"Cr": 2.99, "As": 0.16}, "net_spin_moment_μB_per_formula_unit": 3.0}, "list_of_orders": [{"order": "parallel spins", "energy_meV_per_magnetic_atom": 0}, {"order": "spins opposed in none of the Cr–Cr pairs at 4.35 Å, none at 4.40 Å and all at 4.71 Å", "energy_meV_per_magnetic_atom": 30}, {"order": "spins opposed in 1/4 of the Cr–Cr pairs at 4.35 Å, half at 4.40 Å and 1/4 at 4.71 Å", "energy_meV_per_magnetic_atom": 49}, {"order": "spins opposed in 1/4 of the Cr–Cr pairs at 4.35 Å, half at 4.40 Å and 3/4 at 4.71 Å", "energy_meV_per_magnetic_atom": 63}, {"order": "spins opposed in all of the Cr–Cr pairs at 4.35 Å, none at 4.40 Å and none at 4.71 Å", "energy_meV_per_magnetic_atom": 79}]}, "ground_state": {"method": "r²SCAN", "program": "dft", "energy_above_hull_meV_per_atom": 6}, "notes_on_the_results": {"notes": ["By their coarse meshes of k-points, the list's energies can be several meV off.", "This is the lowest state found from 17 collinear starts. The list's distances and energies, per Cr, are from rougher runs with fewer k-points, on the structure relaxed from parallel spins. With the two compared states relaxed and with the full k-points, the best other state of short period (spins opposed in half of the pairs at 4.35 Å, half at 4.40 Å and half at 4.71 Å) lies 72 meV per Cr higher. An order that turns over less often, as with two layers up and two down, or unevenly, as with one spin in four, lies closer to parallel spins, at +29 meV per Cr with the full k-points, but isn't counted as the best other state. At least one more order whose period is longer than the shortest in its direction lies closer too, and isn't counted either. The list leaves out further states, from +71 up.", "Without a U, the gap in r²SCAN of a compound with moments on an open d shell can be several times too narrow."]}}